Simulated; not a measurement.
{"formula": "TiZn2Sn", "space_group": "P4/mmm", "property": "Mössbauer parameters", "of": {"nucleus": "119Sn"}, "method": {"name": "r²SCAN", "program": "dft", "known_error": "In our tests its isomer shifts missed 27 measured ones by 0.12 mm/s on average, and its splittings were typically a quarter off, and too large for tin(II)."}, "notes": ["The parameters are for atoms at rest. Velocities are for the γ ray of 23.87 keV. The splitting has the sign of eQVzz, for the excited level's tabulated quadrupole moment Q of −132 mb (Stone, IAEA, INDC(NDS)-0833, 2021).", "The isomer shift is against CaSnO₃ or SnO₂, from the density at the nucleus by a straight line that is fitted to the measured shifts of 27 sites. How well it ranks similar crystals hasn't been tested.", "Spin–orbit coupling is left out, which can move the gradients at and beside Sn. In our tests it moved some heavy elements' by next to nothing, and Bi's in Bi₂Se₃ by over half.", "The remaining notes are on the crystal's structure and ground state.", "r²SCAN puts grey tin, the reference for Sn, about 0.1 eV per atom too far below white tin, the metal (against the real difference in Mehl et al., arXiv:2010.07168). So a metal's formation energy can be about 0.1 eV too high for each Sn atom, as our fit to measured intermetallics also finds, with a wide scatter. That changes its energy above the hull only where elemental Sn is a competing phase."], "structure": {"cell": {"a": 4.024, "c": 4.089}, "sites": [["Ti", "1a", 0, 0, 0], ["Zn", "2e", 0, 0.5, 0.5], ["Sn", "1c", 0.5, 0.5, 0]], "relaxed_in": "r²SCAN", "starting_structure": "a calculated one from the Alexandria database"}, "values": {"sites": {"Sn": {"isomer_shift_mm_per_s": 1.71, "quadrupole_splitting_mm_per_s": -1.38, "Vzz_1e21_V_per_m2": 16.6, "asymmetry": 0, "Vzz_axis": "along c"}}}, "ground_state": {"method": "r²SCAN", "program": "dft", "energy_above_hull_meV_per_atom": 31, "magnetic_order": "none"}, "notes_on_the_results": {"notes": ["By Löwdin's projections, Sn's valence shell holds 1.55 s and 3.58 p electrons, of which the p orbital along the axis of Vzz holds 1.16 electrons, and the two across it 1.21 each on average. These counts move charge from anions to cations, so they compare only between sites with like neighbours, and to about 0.03 electron. In our tests an imbalance of under 0.2 electron followed the gradient poorly. In a few test crystals an s electron was worth about +3.6 mm/s of shift, and a p electron −0.4."]}, "run_times": {"this_property": ["r²SCAN single point with electric field gradients (4 atoms, 14,896 k-points): 17 s on 16 vCPUs (AMD EPYC).", "r²SCAN single point with electric field gradients (4 atoms, 5,600 k-points): 26 s on 4 vCPUs (AMD EPYC).", "r²SCAN single point (4 atoms, 3,136 k-points): 31 s on 4 vCPUs (AMD EPYC).", "Together these used 8.3 vCPU-minutes."]}}